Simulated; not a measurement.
{"material": "amorphous SiO₂/largely crystalline HfO₂ with an oxide layer of P, at 3.6×10¹⁴ cations/cm²", "family": "thinner and thicker dipole layers between amorphous silica and largely crystalline hafnia", "design": {"dopant": "P", "codopant": null, "share": 50, "cations": 4}, "added_cations_1e14_per_cm2": {"P": 3.63}, "method": "Learned potentials made this structure. NEP89 quenched the two films, and PET-MAD relaxed them, and then, with every mass set to 25 u, melted the middle of the stack at 5000 K, held it at 3200 K for 4.5 ps, cooled it to 1400 K in 9 ps and then to 100 K, and relaxed it. r²SCAN at 500 eV (PAW, Γ point, dipole correction) then relaxed it for up to 12 steps, towards 0.12 eV/Å. Atoms tagged 0 stayed where the potentials put them, and those tagged 2 moved as one body. The undoped stacks' and crystalline oxides' values were calculated beforehand in the DFT code, with the same PAW files. A threshold shift is the vacuum step of a blank, which is the same stack with a layer of HfO₂, less this stack's. In trials with P alone, at eight cations a cell, no chain of bonds joined the silica to the hafnia in 3 of 16 cells. The shift of such a cell is that of two separate faces with the oxide between them, and not of a bonded gate stack. The blank's layer has as many cations as this one. What HSE06 adds to the blank is taken from a blank with eight. No cell was tested for whether bonds still join the silica to the hafnia.", "check_against_measurements": "At this dose the method failed its check. With La, Al and Y, mean shifts from the blank were 0.165 V off, where predicting no shift gives 0.166, though the three came out in the measured order. From the stack with no layer, which wasn't the check's zero, they were 0.05 V off. The measured values were interpolated or scaled from other doses, and the other elements and quantities are unchecked at this one. No measured shift was compared for P.", "limits": "There is no silicon channel, gate metal or fixed charge, and the layer was put at the interface by hand. The potentials have no explicit long-range electrostatics. PET-MAD's energies favour large dipoles more than r²SCAN's do, so it probably exaggerates differences between layers. The slab's free faces can set its gap. The melt's height is fixed by an assumed volume for each oxide, which the added thickness mostly repeats.", "note": "This is one small glass. Its step scatters from glass to glass by 0.6 to 1.2 V, depending on the layer, so only the mean of many is a prediction. A state's shares are as the DFT code divides it among the atoms, and another division would give other shares.", "zero_of_the_shifts": "The blank only adds HfO₂ to HfO₂, which should shift nothing, yet its vacuum step lies 0.21 ± 0.05 V from that of the stack with no layer, for an unknown cause. So the zero of these shifts is unsure by about that much, and those from the blank were mostly more negative than the measured ones.", "threshold_shift_of_all_cells_V": {"mean": -0.43, "standard_error": 0.091, "cells": 123, "mean_from_the_stack_with_no_layer": -0.207}, "r2SCAN": {"vacuum_step_hafnia_less_silica_eV": -0.636, "slab_gap_eV": 4.194, "highest_filled_state_shares": {"O": 0.95, "Si": 0.0, "Hf": 0.05, "P": 0.0}, "lowest_empty_state_shares": {"O": 0.39, "Si": 0.01, "Hf": 0.59, "P": 0.01}, "threshold_shift_V": -1.035, "largest_force_left_eV_per_angstrom": 0.117, "dopants": {"P": {"effective_coordination_number": 3.98, "oxygen_bond_angstrom": 1.542, "share_of_its_oxygens_on_Si": 0.12, "share_of_its_oxygens_on_Hf": 0.88}}, "Si_O_Si_bridges": 46, "oxygens_on_one_Si": 4, "O_O_bonds": 0}, "structure_from_the_learned_potentials": {"cell_angstrom": [10.5, 10.5, 29.0], "elements": "O Si O O O O O O O O O O O Si Si Si O O Si Si O O O O Si Si O Si Si O Si O Si O O O O Si O Si Si O O O Si O O O O O Si O O O O O O O Si O Si O Si O O Si Si Si Si O O O Hf O O Hf Hf O O O O O O O O O O O O Hf O O O Hf O Hf O O O O O O Hf O Hf O O Hf Hf Hf O O Hf O O O Hf Hf O O O O Hf O Hf Hf O Hf O Hf O Hf O O Hf Hf O O O Hf O O O Hf O O O O P O O O O P O P P O", "tags": "01100111000100001100110111110001100100111000001010010110000111100011001111121122222111212221111211212221112211212222112211212122112221122211121211111111111111", "positions_angstrom": [[9.02, 7.674, 6.362], [7.988, 7.868, 12.349], [3.343, 7.518, 10.987], [6.569, 7.898, 8.971], [5.704, 0.952, 8.013], [4.089, 0.467, 14.992], [7.255, 6.471, 12.698], [2.541, 1.704, 10.137], [7.184, 9.766, 6.424], [5.627, 4.313, 5.796], [6.888, 3.154, 7.68], [1.301, 3.19, 11.881], [9.786, 10.264, 6.321], [10.114, 6.482, 6.7], [3.222, 9.884, 6.642], [6.782, 3.162, 6.052], [9.442, 7.864, 13.053], [1.333, 7.176, 13.77], [4.653, 4.762, 7.061], [9.652, 3.538, 6.336], [5.682, 5.966, 10.701], [0.779, 7.513, 11.074], [3.261, 10.345, 8.194], [5.811, 2.574, 10.045], [6.13, 5.432, 12.178], [2.054, 6.854, 10.247], [2.217, 9.769, 10.46], [0.278, 7.059, 12.563], [9.175, 4.836, 8.958], [6.327, 1.685, 5.561], [5.993, 0.391, 6.489], [7.187, 10.201, 10.31], [3.358, 9.08, 11.421], [0.166, 2.249, 6.195], [3.303, 5.57, 6.637], [0.01, 5.442, 12.476], [5.41, 5.811, 8.027], [2.508, 6.942, 7.054], [4.828, 9.708, 11.166], [5.635, 2.627, 11.638], [7.72, 8.845, 9.612], [2.224, 7.022, 8.646], [3.272, 8.268, 6.561], [9.987, 6.098, 8.292], [8.67, 9.215, 6.852], [1.891, 0.118, 6.02], [8.358, 7.92, 10.771], [4.352, 3.371, 7.898], [6.163, 1.211, 12.256], [10.084, 5.055, 5.889], [0.534, 0.724, 6.724], [9.89, 4.289, 10.293], [1.067, 7.062, 6.342], [2.428, 1.175, 12.919], [6.568, 3.864, 12.112], [8.748, 9.251, 8.474], [8.274, 3.358, 5.48], [9.363, 3.619, 7.919], [5.638, 2.512, 8.486], [4.061, 2.89, 11.925], [6.281, 10.21, 11.654], [4.972, 5.341, 13.351], [0.639, 4.525, 11.289], [4.597, 10.316, 5.921], [0.81, 0.624, 8.353], [6.348, 6.304, 9.227], [2.587, 2.228, 11.697], [2.897, 0.048, 13.982], [2.168, 0.381, 9.243], [7.698, 5.417, 9.222], [7.031, 9.166, 12.693], [1.883, 5.268, 10.532], [10.489, 7.639, 18.235], [0.382, 0.953, 19.524], [4.91, 8.292, 17.784], [1.968, 0.867, 23.087], [4.017, 6.627, 17.505], [4.844, 3.499, 15.211], [3.717, 7.266, 23.519], [3.717, 10.073, 23.46], [7.216, 10.075, 23.467], [7.219, 2.016, 23.518], [3.718, 4.824, 23.465], [7.652, 1.784, 16.19], [7.169, 9.348, 19.822], [3.748, 5.964, 19.391], [8.957, 4.87, 21.511], [9.868, 0.132, 15.842], [8.966, 7.591, 21.704], [8.966, 0.869, 23.09], [5.466, 10.118, 21.506], [3.799, 0.714, 18.369], [9.574, 5.966, 15.929], [5.323, 9.717, 19.039], [0.31, 8.885, 19.779], [1.968, 6.118, 23.092], [7.505, 8.2, 15.986], [3.357, 4.401, 17.485], [8.956, 10.119, 21.505], [8.706, 6.557, 18.387], [7.215, 4.826, 23.473], [5.466, 4.87, 21.51], [5.468, 0.868, 23.091], [1.836, 4.469, 15.41], [5.355, 4.477, 19.328], [1.86, 6.823, 17.25], [3.717, 2.014, 23.517], [0.218, 3.454, 21.992], [2.052, 10.415, 19.313], [2.015, 4.7, 19.369], [1.965, 4.866, 21.509], [1.073, 3.783, 17.686], [3.719, 8.704, 21.988], [1.968, 2.339, 21.7], [5.468, 7.591, 21.706], [1.965, 10.114, 21.504], [0.93, 6.306, 15.481], [9.141, 4.775, 19.401], [0.215, 10.073, 23.457], [0.218, 7.266, 23.517], [3.553, 9.09, 19.892], [0.194, 3.663, 19.954], [0.218, 8.703, 21.987], [1.358, 9.901, 17.406], [7.217, 3.459, 21.994], [9.148, 0.026, 19.533], [7.219, 7.267, 23.52], [3.718, 3.455, 21.991], [0.437, 6.081, 19.392], [7.903, 10.05, 16.509], [0.219, 2.014, 23.516], [8.966, 6.12, 23.095], [5.47, 2.341, 21.705], [7.249, 4.016, 19.928], [7.684, 6.321, 16.567], [5.468, 6.119, 23.095], [8.968, 2.343, 21.703], [0.216, 4.824, 23.462], [6.05, 0.083, 17.226], [4.595, 1.54, 16.616], [6.022, 2.812, 17.827], [1.967, 7.588, 21.702], [2.651, 2.257, 16.402], [7.217, 8.708, 21.991], [8.084, 1.499, 18.602], [9.054, 9.319, 17.94], [0.189, 8.302, 16.047], [8.38, 3.814, 17.614], [5.176, 4.942, 14.882], [6.661, 5.237, 15.197], [5.948, 5.733, 17.846], [1.601, 10.095, 14.907], [4.304, 6.014, 15.572], [0.62, 9.788, 16.048], [3.156, 9.258, 13.025], [7.558, 2.511, 17.528], [2.218, 3.687, 16.676], [3.667, 3.452, 19.899]]}, "structure_after_r2SCAN": {"cell_angstrom": [10.5, 10.5, 29.0], "elements": "O Si O O O O O O O O O O O Si Si Si O O Si Si O O O O Si Si O Si Si O Si O Si O O O O Si O Si Si O O O Si O O O O O Si O O O O O O O Si O Si O Si O O Si Si Si Si O O O Hf O O Hf Hf O O O O O O O O O O O O Hf O O O Hf O Hf O O O O O O Hf O Hf O O Hf Hf Hf O O Hf O O O Hf Hf O O O O Hf O Hf Hf O Hf O Hf O Hf O O Hf Hf O O O Hf O O O Hf O O O O P O O O O P O P P O", "tags": "01100111000100001100110111110001100100111000001010010110000111100011001111121122222111212221111211212221112211212222112211212122112221122211121211111111111111", "positions_angstrom": [[9.02, 7.674, 6.362], [7.906, 7.913, 12.348], [3.296, 7.557, 11.008], [6.569, 7.898, 8.971], [5.704, 0.952, 8.013], [3.814, 0.605, 14.936], [7.15, 6.53, 12.689], [2.543, 1.748, 10.059], [7.184, 9.766, 6.424], [5.627, 4.313, 5.796], [6.888, 3.154, 7.68], [1.276, 3.24, 11.842], [9.786, 10.264, 6.321], [10.114, 6.482, 6.7], [3.222, 9.884, 6.642], [6.782, 3.162, 6.052], [9.359, 7.893, 13.044], [1.231, 7.353, 13.72], [4.653, 4.762, 7.061], [9.652, 3.538, 6.336], [5.635, 5.982, 10.661], [0.717, 7.573, 11.006], [3.261, 10.345, 8.194], [5.832, 2.6, 10.043], [6.032, 5.488, 12.156], [2.022, 6.898, 10.242], [2.178, 9.8, 10.465], [0.218, 7.154, 12.502], [9.175, 4.836, 8.958], [6.327, 1.685, 5.561], [5.993, 0.391, 6.489], [7.128, 10.226, 10.282], [3.305, 9.118, 11.446], [0.166, 2.249, 6.195], [3.303, 5.57, 6.637], [-0.018, 5.528, 12.458], [5.41, 5.811, 8.027], [2.508, 6.942, 7.054], [4.768, 9.756, 11.182], [5.601, 2.673, 11.63], [7.696, 8.872, 9.605], [2.224, 7.022, 8.646], [3.272, 8.268, 6.561], [9.987, 6.098, 8.292], [8.67, 9.215, 6.852], [1.891, 0.118, 6.02], [8.313, 7.96, 10.781], [4.352, 3.371, 7.898], [6.122, 1.254, 12.25], [10.084, 5.055, 5.889], [0.534, 0.724, 6.724], [9.865, 4.312, 10.306], [1.067, 7.062, 6.342], [2.349, 1.182, 12.743], [6.491, 3.924, 12.147], [8.748, 9.251, 8.474], [8.274, 3.358, 5.48], [9.363, 3.619, 7.919], [5.638, 2.512, 8.486], [4.023, 2.938, 11.869], [6.23, 10.258, 11.633], [4.766, 5.465, 13.197], [0.61, 4.583, 11.294], [4.597, 10.316, 5.921], [0.81, 0.624, 8.353], [6.348, 6.304, 9.227], [2.556, 2.287, 11.608], [2.691, 0.123, 13.9], [2.168, 0.381, 9.243], [7.698, 5.417, 9.222], [6.974, 9.226, 12.682], [1.849, 5.321, 10.537], [9.944, 7.956, 18.001], [-0.056, 1.296, 19.36], [4.48, 8.635, 17.553], [1.506, 1.262, 22.881], [3.648, 6.944, 17.287], [4.503, 3.691, 15.059], [3.255, 7.66, 23.312], [3.255, 10.468, 23.253], [6.754, 10.469, 23.261], [6.757, 2.411, 23.311], [3.256, 5.218, 23.258], [7.291, 2.128, 16.028], [6.739, 9.711, 19.626], [3.326, 6.291, 19.152], [8.496, 5.265, 21.305], [9.475, 0.359, 15.478], [8.504, 7.986, 21.497], [8.505, 1.264, 22.883], [5.004, 10.513, 21.299], [3.422, 1.058, 18.194], [9.251, 6.339, 16.045], [4.888, 10.048, 18.841], [-0.174, 9.229, 19.531], [1.506, 6.512, 22.885], [7.108, 8.438, 15.794], [3.032, 4.645, 17.273], [8.494, 10.513, 21.299], [8.159, 6.962, 18.314], [6.753, 5.22, 23.266], [5.004, 5.264, 21.304], [5.007, 1.263, 22.885], [1.472, 4.718, 15.235], [4.901, 4.786, 19.129], [1.528, 7.073, 17.084], [3.255, 2.408, 23.311], [-0.244, 3.849, 21.785], [1.601, 10.765, 19.1], [1.576, 5.063, 19.149], [1.503, 5.26, 21.303], [0.737, 4.03, 17.506], [3.257, 9.098, 21.782], [1.506, 2.734, 21.493], [5.006, 7.985, 21.5], [1.503, 10.509, 21.298], [0.591, 6.544, 15.399], [8.679, 5.138, 19.224], [-0.247, 10.468, 23.251], [-0.244, 7.66, 23.311], [3.094, 9.448, 19.68], [-0.264, 4.04, 19.743], [-0.244, 9.097, 21.781], [0.932, 10.364, 17.158], [6.756, 3.854, 21.788], [8.7, 0.392, 19.323], [6.757, 7.662, 23.313], [3.256, 3.849, 21.785], [-0.027, 6.417, 19.116], [7.488, 10.331, 16.205], [-0.243, 2.409, 23.31], [8.504, 6.515, 22.888], [5.008, 2.736, 21.499], [6.792, 4.362, 19.733], [7.264, 6.582, 16.47], [5.007, 6.514, 22.889], [8.506, 2.737, 21.497], [-0.246, 5.219, 23.256], [5.718, 0.392, 17.061], [4.237, 1.85, 16.462], [5.618, 3.137, 17.643], [1.506, 7.983, 21.495], [2.284, 2.505, 16.176], [6.755, 9.103, 21.785], [7.705, 1.944, 18.476], [8.589, 9.721, 17.682], [-0.13, 8.594, 15.9], [7.923, 4.219, 17.409], [4.872, 5.13, 14.749], [6.349, 5.389, 15.106], [5.539, 6.057, 17.675], [1.272, 10.301, 14.674], [3.997, 6.228, 15.367], [0.248, 10.092, 15.806], [3.056, 9.294, 13.038], [7.161, 2.869, 17.352], [1.878, 3.933, 16.491], [3.197, 3.806, 19.706]]}, "run_times": ["melt and quench of 2 cells with the learned potential PET-MAD, 64 runs (158 atoms): 2,179 to 6,415 s each on 4 vCPUs (AMD EPYC, Intel Xeon).", "r²SCAN relaxation, 128 runs (158 atoms): 103 to 735 s each on 16 vCPUs (AMD EPYC, Intel Xeon).", "HSE06 single point, 4 runs (158 atoms): 361 to 470 s each on 16 vCPUs (AMD EPYC)."]}